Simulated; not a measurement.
{"series": "A molecule breaks one of a surface atom's bonds (the etchant: H₂O₂; the proton's relay: none; the surface: Si(110), with one H on each top Si atom; the site: 1; the atom's end groups: H; the atom's bonds to the solid: 3; the kind of bond: one to the solid)", "what_changes": "the bond", "about": "These values are gathered from the members' own records, and the series may have further members that aren't given here. A pair of members is compared in the methods that have both. The methods disagree on it if two put it in opposite orders, each by more than any stated margin, and it's otherwise too close to tell if one is within that margin. Signs are counted likewise. A percentage is null where the mean size is within the margin. Agreement between methods doesn't show that they're right.", "quantities": [{"quantity": "the reaction energy, in eV", "methods_and_checks": ["Plane-wave PAW DFT on slabs in VASP 6.6.1, with no zero-point terms. A learned potential proposed the structures, r²SCAN+rVV10 converged them, and any other method is a single point on those. Where 17 saddles from the same search were set against experiments, mostly for small molecules on silicon and metals, r²SCAN+rVV10's energy from the gas was off by 0.38 eV on average (70% of their mean size), and too low in 16. Against seven measured activation energies of eliminations from silanes, halodisilanes and germanes in the gas, r²SCAN+rVV10 with zero-point terms was off by 0.18 eV on average (8%), and missed our mark on the changes between like reactions (0.28 eV off, or about 100% of their mean size). On those molecules ωB97M-V (7%) and CCSD(T) (5%) met our marks. The highest step of one atom's removal didn't predict the measured activation energies of eight whole etches of Si and SiO₂, and missed our mark. Three of those, all by halogens or their atoms, had a stage for which no path to a stable product was found, and the other five were off by 0.8 eV on average (about 80%). These checks, and any counts of repeated searches, are from calculations in our DFT code, another code. The quickest 26 of 28 steps that were searched afresh in both codes had the same sort of outcome, though in one a search found only a part of the path. Their r²SCAN+rVV10 barriers and other energies differed by a mean 0.018 eV (under 2%), and by at most 0.05 eV but for two reaction energies (0.13 and 0.28 eV), whose searches probably found different products. The other 2 weren't compared. RPBE has no dispersion term, so can put a state that dispersion binds, as it does a large adsorbed molecule, far too high. The methods' agreement is therefore also counted without it."], "members": [{"member": "to *Si (a back bond)", "note": "Its own record lists a doubt. A search for the etchant's first reaction there has a record of its own.", "r²SCAN+rVV10": -4.44, "HSE06-D3(BJ)": -4.19, "rev-vdW-DF2": -4.16, "RPBE": -3.53}, {"member": "to *SiH (a chain bond)", "note": "Its own record lists a doubt. A search for the etchant's first reaction there has a record of its own.", "r²SCAN+rVV10": -4.08, "HSE06-D3(BJ)": -3.93, "rev-vdW-DF2": -3.77, "RPBE": -2.99}], "agreement": {"margin": 0.03, "all methods but RPBE": {"on_each_member's_sign": {"agree": 2, "disagree": 0}, "on_each_pair's_order": {"agree": 1, "disagree": 0}}, "all methods": {"on_each_member's_sign": {"agree": 2, "disagree": 0}, "on_each_pair's_order": {"agree": 1, "disagree": 0}}, "HSE06-D3(BJ) against r²SCAN+rVV10": {"on_each_member's_sign": {"agree": 2, "disagree": 0}, "on_each_pair's_order": {"agree": 1, "disagree": 0}, "mean_difference": 0.2, "mean_absolute_difference_as_percent_of_the_mean_size": 4.7, "mean_absolute_difference_in_changes_between_members_as_percent_of_their_mean_size": 27.8}, "rev-vdW-DF2 against r²SCAN+rVV10": {"on_each_member's_sign": {"agree": 2, "disagree": 0}, "on_each_pair's_order": {"agree": 1, "disagree": 0}, "mean_difference": 0.295, "mean_absolute_difference_as_percent_of_the_mean_size": 6.9, "mean_absolute_difference_in_changes_between_members_as_percent_of_their_mean_size": 8.3}, "RPBE against r²SCAN+rVV10": {"on_each_member's_sign": {"agree": 2, "disagree": 0}, "on_each_pair's_order": {"agree": 1, "disagree": 0}, "mean_difference": 1.0, "mean_absolute_difference_as_percent_of_the_mean_size": 23.5, "mean_absolute_difference_in_changes_between_members_as_percent_of_their_mean_size": 50.0}}}]}